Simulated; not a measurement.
{"formula": "BaInGeF", "space_group": "P4/nmm", "property": "optical response and colour of a metal", "method": {"name": "r²SCAN+rVV10", "program": "dft", "known_error": "In our tests on 21 metals, its reflectance near 633 nm missed the measured one by 4 percentage points in the median, but by 19 to 28 in copper, TiN and AuAl₂, and in an earlier test by 38 in VN."}, "notes": ["The spectrum is that of independent particles, without local fields or spin–orbit coupling. The free electrons' damping isn't calculated, but taken as 0.1 eV. The transitions between bands are smeared by 0.1 eV, and their lifetimes, which would smooth peaks and dips, are left out.", "A reflectance is a flat surface's at normal incidence, and the colour is that of its mirror reflection in daylight. They and ε are means over polarisations. The film is free-standing and has that mean ε, and the sunlight is AM1.5G. The sphere is far smaller than the wavelength, and a value for a range is a mean over photon energy. The dip is the lowest clear local minimum from 390 to 750 nm, and its place is only rough.", "The lowest plasmon is taken as the first energy at which ε₁ rises through zero with an ε₂ under 2, or under 5 if that zero is sharp. The strongest peak of energy loss can lie far higher."], "caution": "The crystal's structure or ground state is in some doubt; see the notes after the results.", "structure": {"origin_choice": 2, "cell": {"a": 4.452, "c": 9.552}, "sites": [["Ba", "2c", 0.25, 0.25, 0.3503], ["In", "2a", 0.75, 0.25, 0], ["Ge", "2c", 0.25, 0.25, 0.8178], ["F", "2b", 0.75, 0.25, 0.5]], "relaxed_in": "r²SCAN+rVV10", "starting_structure": "a calculated one, made by putting other elements into a structure from the Materials Project or the Crystallography Open Database and relaxing it with the learned potential PET-OMat"}, "values": {"unscreened_plasma_energy_of_free_electrons_eV": 2.44, "least_unscreened_plasma_energy_over_polarisations_eV": 0.11, "polarisation_of_plasmon_and_onset": "across c", "lowest_plasmon_eV": 0.85, "interband_onset_eV": null, "width_of_clear_window_above_plasmon_eV": 0.68, "reflectance_percent": {"450 nm": 45, "550 nm": 53, "633 nm": 46, "650 nm": 44}, "permittivity_at_633_nm": {"ε1": 28, "ε2": 9.7}, "dip_in_reflectance": {"wavelength_nm": 470, "reflectance_percent": 43}, "interband_ε2": {"0.5 eV": 1.1, "0.75 eV": 0.61, "1 eV": 0.5, "1.25 eV": 0.23, "1.5 eV": 0.52, "2 eV": 15, "3 eV": 12, "5 eV": 5.0}, "colour_CIELAB": {"L*": 76, "a*": -3, "b*": 5, "C*": 6}, "sunlight_absorbed_by_an_opaque_piece_percent": 60, "daylight_through_a_10_nm_film_percent": 23, "width_of_hyperbolic_range_eV": 0.49, "absorption_of_a_small_sphere_in_water_um2_per_um3": {"400 to 700 nm": 8.8, "700 to 1350 nm": 0.76}, "mean_interband_ε2_from_800_to_2500_nm": 0.49}, "ground_state": {"method": "r²SCAN+rVV10", "program": "dft", "energy_above_hull_meV_per_atom": 0, "magnetic_order": "none"}, "notes_on_the_results": {"notes": ["The free electrons' plasma energy is 2.44 eV (3.0 across c and 0.1 along c). The plasmon is given for light polarised across c, where the crystal conducts best. With the transitions between bands, the lowest plasmon lies at 0.85 eV, where that polarisation's ε₁ rises through zero and ε₂, with the free electrons' part, is 2.1. With such a loss a zero counts only if its width is under a fifth of its energy, and this one's width is 0.11 eV, which depends on the assumed damping. By axis, the lowest plasmons are: 0.85 eV across c and none under 8 eV along c.", "Up to 8 eV, the mean ε₂ of the transitions between bands has local peaks of 27 at 2.2 eV and 23 at 3.6 eV. For light polarised across c, the ε₂ of the transitions between bands is already over 1 at 0.3 eV, the lowest energy that is looked at, so no onset is given. But it falls under 1 higher up. Counting only energies below 5 eV, it stays there longest from 0.61 eV, and that stretch ends at 1.53 eV. It stays under 1 from the plasmon up to 1.53 eV, which is a clear window of 0.68 eV.", "At 633 nm, by axis, ε is 35 + 14i across c and 14 + 0.71i along c. Depending on the polarisation, it reflects 52% across c and 34% along c, a contrast of 19 points by the unrounded values.", "Between 0.5 and 5 eV, a small sphere of it in water absorbs with its most prominent peak at 0.78 eV, where its cross-section for each volume is 21 μm² per μm³ and ε is −3.0 + 2.6i for the polarisation that absorbs most. By 5 eV that cross-section has risen further, to 90. The sphere's plasmon needs ε₁ near −3.5 and a small ε₂.", "From 0.3 eV, the lowest energy that is looked at, to 0.79 eV the crystal is hyperbolic: ε₁ is negative for one polarisation and positive for another, and in both larger in size than ε₂. The loss matters least at 0.49 eV, where ε is −29 + 9.0i across c and 10 + 0.11i along c. Its upper end is set by the negative ε₁, and just beyond it ε is −2.1 + 2.5i across c.", "The remaining notes are on the crystal's structure and ground state.", "The ground state's bands, in r²SCAN+rVV10, touch or overlap only slightly, and that functional can close a real gap."]}, "run_times": {"this_property": ["r²SCAN+rVV10 single point with independent-particle optics (8 atoms, 294 k-points, 64 empty bands): 15 min on 4 vCPUs (AMD EPYC)."]}}